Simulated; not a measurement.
{"material": "amorphous Ta₈₆Ge₁₄ oxide", "family": "optical oxide films and glasses", "design": {"base": "Ta", "second": "Ge", "second_percent": 14, "third": null, "third_percent": 0, "fourth": null, "fourth_percent": 0}, "nominal_atomic_percent": {"Ge": 4.08, "O": 70.85, "Ta": 25.07}, "method": "One cell of this glass, which learned potentials quenched from the melt and DFT then relaxed. One cell's values scatter about the glass's. Springs kept the hot anions from pairing. So fast a quench leaves more disorder than a real glass has, and the composition may really crystallise or unmix. VASP then calculated the cells in r²SCAN+rVV10 at one k-point, without spin. A cell counts as relaxed if no force is over 0.15 eV/Å. A learned potential proposes how the ions follow a strain or a field, and directions in which it slides are pinned. That can leave one cell's modulus a fifth too high. The moduli are Voigt's averages, an upper bound. Neighbours are counted within 1.32 times the cation's usual distance to its three nearest anions, and their means are over the cations. The mean bond length averages each kind of bond's median. The formation energy is from the elements' crystals and molecules, whose runs had their own cutoff and k-meshes, with no correction. The electrons' responses are plain r²SCAN's. The spectrum is of independent electrons on a finer mesh, with the empty bands raised by HSE06's shift. Tauc's line is fitted where α is 30,000 to 200,000 per cm, and no gap is given where it ends well below the cells' lowest transitions. The index is at 633 nm, from ε∞ in a finite field, with that spectrum's dispersion.", "check_against_measurements": {"summary": "Against measurements on dense films and bulk glasses of oxides and oxynitrides, this method's mean error, and its root-mean-square error in a change, were: density 1% low and 5% (45 cases); Young's modulus 18% low and 21% (29 cases); index 1% high and 3% (34 cases); dielectric constant κ 3% low and 37% (76 cases); Tauc gap 13% low and 23% (31 cases, and 1 with no value). Over amorphous materials of all sorts, they were 1% high and 2% for 50 bond lengths, and 1% high and 13% for 53 coordination numbers. No formation energy or thermal conductivity was compared.", "properties": {"density": {"bar": "met", "least_change_taken_as_resolved": "12%"}, "Young's modulus": {"bar": "missed, with an error in a change of 21% (23% among films), against a bar of 11% and 64% for predicting no change", "least_change_taken_as_resolved": "26%"}, "refractive index": {"bar": "missed, with an error in a change of 4.1% among films, against a bar of 3.5% and 19% for predicting no change", "least_change_taken_as_resolved": "7%"}, "dielectric constant κ": {"bar": "missed, with an error in a change of 37% (45% among films), against a bar of 15% and 90% for predicting no change", "least_change_taken_as_resolved": "57%"}, "Tauc gap": {"bar": "missed, with an error in a change of 23%, against a bar of 9% and 39% for predicting no change", "least_change_taken_as_resolved": "26%"}, "mean bond length": {"bar": "missed, with an error in a change of 2.7% among films, against a bar of 2% and 22% for predicting no change", "least_change_taken_as_resolved": "4%"}, "mean coordination number": {"bar": "missed, with an error in a change of 13% (15% among films), against a bar of 10% and 69% for predicting no change", "least_change_taken_as_resolved": "17%"}}}, "atoms_in_the_cell": {"Ge": 4, "O": 68, "Ta": 24}, "density_g_per_cm3": 7.101, "youngs_modulus_gpa": 70.208, "mean_coordination": 5.25, "mean_bond_length_angstrom": 1.922, "formation_energy_ev_per_atom": -2.85, "bulk_modulus_gpa": 47.487, "shear_modulus_gpa": 28.003, "failures": [], "structure_from_the_learned_potential": {"cubic_cell_side_angstrom": 11.062, "positions_angstrom": {"Ge": [[3.135, 10.258, 6.493], [5.223, 9.886, 8.404], [9.872, 5.038, 7.226], [4.851, 2.074, 8.375]], "O": [[4.206, 6.644, 5.418], [1.571, 10.313, 9.942], [1.07, 6.325, 1.029], [5.451, 2.769, 1.596], [9.589, 0.016, 3.517], [4.144, 0.901, 3.428], [11.038, 2.3, 4.12], [10.738, 10.117, 0.534], [6.36, 4.62, 5.793], [3.95, 9.079, 7.523], [7.211, 4.951, 0.941], [6.106, 8.108, 1.288], [4.872, 4.791, 0.049], [0.248, 4.141, 6.784], [3.212, 5.445, 2.1], [7.732, 1.268, 2.396], [2.624, 3.494, 0.027], [9.875, 6.344, 6.094], [3.349, 2.894, 8.677], [1.205, 3.627, 2.142], [4.251, 3.614, 3.825], [5.624, 10.815, 1.453], [4.711, 0.412, 8.865], [0.814, 1.779, 9.753], [10.408, 1.855, 1.391], [2.971, 9.123, 1.364], [10.179, 8.279, 2.29], [10.997, 7.897, 10.187], [2.006, 1.038, 1.039], [2.121, 0.155, 7.499], [9.669, 0.687, 9.128], [2.022, 5.685, 9.569], [8.244, 9.631, 1.483], [5.649, 8.945, 9.879], [7.339, 6.151, 9.516], [1.939, 7.18, 3.762], [5.178, 4.946, 8.67], [0.001, 1.355, 6.922], [10.981, 4.162, 10.895], [4.393, 0.28, 5.983], [8.936, 7.934, 7.77], [1.164, 10.019, 2.764], [10.001, 8.867, 5.056], [3.193, 5.152, 7.074], [7.237, 9.138, 3.921], [4.506, 8.64, 3.524], [5.235, 2.607, 6.734], [2.51, 2.328, 5.681], [5.672, 5.917, 3.132], [8.189, 8.681, 10.292], [9.505, 6.421, 0.514], [6.201, 1.976, 4.49], [8.471, 4.014, 7.178], [6.07, 2.668, 9.496], [7.521, 1.567, 7.498], [1.246, 7.364, 6.583], [2.401, 9.568, 5.099], [8.648, 2.405, 4.938], [7.228, 0.267, 10.381], [8.763, 3.726, 2.66], [1.665, 4.818, 4.625], [10.272, 5.698, 8.77], [8.289, 3.312, 10.064], [6.821, 9.615, 7.763], [10.478, 5.624, 3.0], [10.956, 9.619, 7.727], [7.988, 6.865, 3.074], [6.148, 7.065, 7.361]], "Ta": [[5.888, 1.291, 2.563], [10.523, 8.126, 6.651], [5.156, 5.606, 6.8], [2.566, 8.894, 3.303], [0.254, 5.966, 10.371], [0.88, 2.6, 0.416], [8.812, 5.545, 2.087], [2.385, 6.157, 5.687], [7.335, 2.872, 6.077], [8.079, 1.572, 9.311], [6.109, 7.792, 3.076], [1.271, 5.366, 2.666], [7.365, 7.937, 8.63], [6.707, 9.77, 0.33], [1.593, 10.338, 0.821], [9.454, 1.976, 3.007], [9.083, 9.342, 3.418], [4.244, 1.939, 4.984], [6.727, 4.546, 10.24], [3.43, 4.459, 9.759], [4.764, 4.552, 2.261], [9.779, 8.528, 0.417], [0.575, 0.21, 8.606], [0.669, 2.604, 5.802]]}}, "structure_relaxed_by_dft": {"cubic_cell_side_angstrom": 11.019, "positions_angstrom": {"Ge": [[3.136, 10.275, 6.441], [5.206, 9.853, 8.318], [9.79, 4.985, 7.227], [4.826, 2.069, 8.307]], "O": [[4.207, 6.514, 5.406], [1.556, 10.279, 9.858], [1.083, 6.297, 1.046], [5.431, 2.742, 1.548], [9.529, 0.006, 3.515], [4.093, 0.913, 3.413], [0.021, 2.28, 4.036], [10.67, 10.115, 0.507], [6.506, 4.597, 5.698], [3.924, 9.044, 7.448], [7.006, 4.973, 1.074], [6.045, 8.079, 1.313], [4.802, 4.788, 0.014], [0.247, 4.158, 6.752], [3.273, 5.412, 2.135], [7.696, 1.276, 2.344], [2.607, 3.521, 10.994], [9.748, 6.294, 6.088], [3.305, 2.854, 8.616], [1.229, 3.612, 2.123], [4.373, 3.608, 3.791], [5.567, 10.77, 1.423], [4.712, 0.413, 8.832], [0.81, 1.795, 9.683], [10.391, 1.82, 1.357], [2.907, 9.014, 1.338], [10.174, 8.249, 2.286], [10.963, 7.866, 10.174], [2.048, 1.028, 0.977], [2.117, 0.194, 7.46], [9.606, 0.757, 9.033], [1.981, 5.707, 9.498], [8.201, 9.588, 1.494], [5.628, 8.899, 9.805], [7.31, 6.127, 9.535], [1.918, 7.123, 3.809], [5.207, 4.895, 8.646], [0.005, 1.366, 6.84], [10.916, 4.138, 10.866], [4.433, 0.342, 6.007], [8.913, 7.895, 7.793], [1.156, 10.028, 2.735], [9.948, 8.801, 5.046], [3.203, 5.11, 7.135], [7.167, 9.179, 3.947], [4.447, 8.653, 3.54], [5.179, 2.776, 6.694], [2.504, 2.291, 5.658], [5.689, 5.93, 3.21], [8.132, 8.636, 10.269], [9.441, 6.371, 0.537], [6.224, 1.879, 4.503], [8.454, 3.867, 7.289], [6.028, 2.656, 9.466], [7.364, 1.497, 7.458], [1.232, 7.291, 6.603], [2.361, 9.569, 5.076], [8.688, 2.415, 4.904], [7.215, 0.255, 10.329], [8.742, 3.718, 2.616], [1.687, 4.718, 4.629], [10.202, 5.689, 8.751], [8.222, 3.309, 10.149], [6.799, 9.543, 7.675], [10.46, 5.614, 3.019], [10.892, 9.595, 7.68], [7.993, 6.958, 3.101], [6.166, 6.951, 7.3]], "Ta": [[5.849, 1.27, 2.545], [10.473, 8.064, 6.645], [5.206, 5.474, 6.739], [2.516, 8.855, 3.29], [0.248, 5.933, 10.336], [0.914, 2.59, 0.399], [8.792, 5.558, 2.14], [2.372, 6.074, 5.717], [7.327, 2.811, 6.026], [7.996, 1.605, 9.269], [6.065, 7.802, 3.123], [1.324, 5.349, 2.665], [7.313, 7.886, 8.602], [6.664, 9.706, 0.321], [1.584, 10.285, 0.767], [9.426, 1.946, 2.962], [9.023, 9.281, 3.423], [4.232, 1.996, 4.937], [6.677, 4.526, 10.246], [3.395, 4.466, 9.627], [4.884, 4.585, 2.178], [9.731, 8.508, 0.437], [0.542, 0.243, 8.524], [0.671, 2.631, 5.724]]}}, "run_times": ["melt and quench on the learned potential PET-MAD-S 1.6 (with VASP's single points, to correct its pressure), 6 runs (96 to 103 atoms): 6,689 to 8,883 s each on 4 vCPUs (AMD EPYC).", "r²SCAN+rVV10 relaxation in VASP, 6 runs (96 to 103 atoms): 1,375 to 3,792 s each on 16 vCPUs (AMD EPYC).", "r²SCAN response to a field in VASP, 4 runs (96 to 103 atoms): 1,722 to 3,250 s each on 16 vCPUs (AMD EPYC, Intel Xeon).", "r²SCAN response to a field in VASP (again, by damped steps, as the Born charges had missed their sum rule), 2 runs (96 to 103 atoms): 1,772 to 4,249 s each on 16 vCPUs (AMD EPYC, Intel Xeon).", "r²SCAN+rVV10 force constants in VASP, 4 runs (96 to 103 atoms): 1,149 to 1,497 s each on 16 vCPUs (AMD EPYC, Intel Xeon).", "r²SCAN+rVV10 elastic constants in VASP, 6 runs (96 to 103 atoms): 1,519 to 2,651 s each on 16 vCPUs (AMD EPYC, Intel Xeon).", "HSE06 levels in VASP, 4 runs (96 to 103 atoms): 270 to 403 s each on 16 vCPUs (AMD EPYC, Intel Xeon).", "r²SCAN optical spectrum in VASP, 4 runs (96 to 103 atoms): 629 to 1,056 s each on 16 vCPUs (AMD EPYC, Intel Xeon)."]}